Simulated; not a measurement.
{"subject": "Diffusion of one Ru adatom at a B step (with a triangular microfacet), with Ni in every third site of its edge, of Ru(0001)", "series": ["Ru adatoms at a B step (with a triangular microfacet) of Ru(0001), with a solute in its edge, in which the solute changes"], "substrate": "The cell has NiRu₁₀₇ and one adatom, in 8.07 × 19.12 Å at 90°, and is 24.6 Å high. It was cut from the hcp crystal (a = 2.691 Å in PBEsol, and r²SCAN+rVV10's c/a of 1.577), with close-packed rows along x, and its lowest 54 atoms are held. The slab is the vicinal (1 0 -1 8) face, whose straight steps have no kinks and lie only four or five rows apart. The added element's arrangement is a chosen model, and wasn't compared with others, such as mixed, clustered or misfitted ones. The clean slab was relaxed in each semilocal method, also from one random shake, which found nothing lower by over 0.02 eV. No other reconstruction was tried, whatever the real face does.", "method": {"PBEsol": "Plane-wave PAW in the DFT code, with a cutoff of 420 eV (the middle of a smooth one), 4 × 2 k-points shifted off Γ, Gaussian smearing of 0.15 eV extrapolated to zero, and a dipole correction. Spin is collinear, with a free moment. Each site and saddle is converged to 0.03 eV/Å on DFT's own forces, and each saddle's DFT curvature along its path is negative or nearly zero, unless a doubt says otherwise. Forces had an SCF tolerance of 1e-6 eV an atom, which is looser than the default. Each energy had the default, and the program's search for lower electronic states. In a magnetic slab that search keeps the order of the slab's moments.", "r²SCAN+rVV10": "Converged in the same way at its own lattice constant (+0.2%), with a cutoff of 510 eV. PBEsol's points didn't give its barriers, so it had a search of its own, from those paths.", "RPBE": "Converged in the same way at its own lattice constant (+1.6%), with a cutoff of 420 eV. Its points began at PBEsol's, and it had no search of its own for other sites or paths.", "search": "The learned potential PET-OMat-S v1.0.0 and then PET-OMAD-S v1.0.0, corrected to this case's 81 PBEsol points, proposed the structures. From 32 unlike places it found 18 sites and traced 22 paths between sites, and 6 exchanges with one surface atom, of which DFT followed the lowest if it came within about 0.6 eV of the hops. Every energy here is DFT's, but which sites a saddle joins, and the stability of each point in other directions, rest on that corrected potential.", "left_out": "The energies have no zero-point or thermal part, and no spin–orbit coupling. The cell is neutral, and the surface has no defects but those named."}, "known_errors": ["Against 5 measured barriers along steps, r²SCAN+rVV10's median error is 35% (0.27 eV), and against 10 measured Ehrlich–Schwoebel barriers it is 0.15 eV (120% of their mean size), with 0.68 eV the worst. PBEsol's are 39% and 136%, and RPBE's 30% and 98%. Always guessing the median measured value would err by 18% and 0.05 eV (44%), so both miss our marks. It was noticed afterwards that one measured descent probably counts from a trap at the step's brink. Counted so, r²SCAN+rVV10's median error falls to 0.10 eV (85%), which still misses. Real steps have kinks, at which descent can be easier. On flat faces, mostly of metals, r²SCAN+rVV10's barriers have a median error of 26% against 87 measurements, which misses our mark of 20%.", "Against 26 measured adsorption energies of metal atoms, nearly all on metals, r²SCAN+rVV10's median error is 26% (0.53 eV; always guessing the measured median gives 15%), and it binds too strongly in 21. That misses our mark of 10%.", "A harder search from other starts, begun on another potential, was made for 7 random cases of this sort (1 slower one had not ended, and may do worse). It changed none of 27 barriers by over 0.03 eV, and 1 more had a value in only one of the searches. Rearranged structures are only met by chance, and it met one over 0.1 eV below the usual search's lowest in none of those cases.", "In 4 random cases at steps, one more layer with a finer k-mesh and more vacuum changed barriers by a mean of 0.02 eV (4% of their mean size) and at most 0.05 eV, and adsorption energies by a mean of 0.01 eV (1% or less of their mean size) and at most 0.01 eV. It changed one case's Ehrlich–Schwoebel barriers by more, from +0.09 to -0.06 eV by a hop, and from -0.07 to -0.16 by exchange. Wider terraces weren't tried. "], "meanings": "An adsorption energy is from the clean slab and the free atom, and is negative where the atom binds. The terrace's hop runs along the step, between the first and second rows behind the edge's own. A barrier for descending counts from the lowest site at the brink, or from the terrace's if the brink has none. An Ehrlich–Schwoebel barrier is the descent's saddle less that of the terrace's hop. In an exchange the adatom takes the place of an atom of the edge, and pushes it out to the step's foot. Exchange on the terrace and along the foot isn't covered, though on some (100) faces it is the terrace's easier move.", "doubts": ["Some of these results are doubtful; see the notes after them."], "energies_eV": {"barrier for hopping along the step's foot": {"PBEsol": 0.745, "r²SCAN+rVV10": 0.617, "RPBE": 0.663}, "barrier for descending by a hop": {"PBEsol": 0.678, "r²SCAN+rVV10": 0.659, "RPBE": 0.558}, "barrier for descending by exchange": {"r²SCAN+rVV10": 0.288}, "energy at the step's foot, from the terrace": {"PBEsol": -0.615, "r²SCAN+rVV10": -0.611, "RPBE": -0.41}, "adsorption energy at the step's foot": {"PBEsol": -6.816, "r²SCAN+rVV10": -5.813, "RPBE": -5.155}}, "not_found": ["The barrier for descending by exchange isn't given in PBEsol and RPBE. Its saddle lies 0.38 and 0.35 eV above the lowest site, but it begins at another site, and in PBEsol the lowest way to there that was traced takes about 0.45 eV."], "agreement_between_methods": ["The barrier for hopping along the step's foot spans 0.128 eV among these 3 methods, or 19% of their mean size.", "The adsorption energy at the step's foot spans 1.661 eV among these 3 methods, or 28% of their mean size.", "They agree on the sign of each energy that more than one of them gives."], "rates_per_second": {"about": "At 25, 100, 250 and 400 °C, for crossing one copy of that saddle from the site that its barrier counts from, by transition-state theory with no tunnelling or recrossing. Every method takes PBEsol's prefactors, which treat the adatom alone, on a held slab, as a quantum harmonic oscillator. The prefactors haven't been checked against measurements, and an error of 0.1 eV in a barrier changes a rate 49-fold at 25 °C and 5.6-fold at 400 °C.", "hopping on the terrace": {"prefactor": "3.5e12, 3.5e12, 3.5e12, 3.5e12 (from vibrations of 3.6, 3.6 and 6.7 THz at the site, and 4.0 and 6.2 THz across the saddle)", "PBEsol": "2.6e0, 7.0e2, 4.2e5, 1.5e7", "r²SCAN+rVV10": "3.5e2, 3.5e4, 6.9e6, 1.3e8", "RPBE": "1.5e1, 2.8e3, 1.1e6, 3.2e7", "fastest_over_slowest": "1.3e2, 50, 16, 8.8"}, "hopping along the step's foot": {"prefactor": "1.4e12, 1.4e12, 1.4e12, 1.4e12 (from vibrations of 1.8, 3.3 and 6.2 THz at the site, and 4.8 and 5.7 THz across the saddle)", "PBEsol": "3.5e-1, 1.2e2, 9.2e4, 3.6e6", "r²SCAN+rVV10": "5.1e1, 6.4e3, 1.6e6, 3.3e7", "RPBE": "8.5e0, 1.5e3, 5.7e5, 1.5e7", "fastest_over_slowest": "1.5e2, 54, 17, 9.1"}, "descending by a hop": {"prefactor": "2.7e12, 2.7e12, 2.7e12, 2.7e12 (from vibrations of 3.3, 3.5 and 6.6 THz at the site, and 4.2 and 6.8 THz across the saddle)", "PBEsol": "9.5e0, 1.9e3, 8.0e5, 2.3e7", "r²SCAN+rVV10": "2.0e1, 3.4e3, 1.2e6, 3.2e7", "RPBE": "1.0e3, 8.0e4, 1.2e7, 1.8e8", "fastest_over_slowest": "1.1e2, 42, 14, 7.9"}, "descending by exchange": {"prefactor": "3.5e12, 3.5e12, 3.5e12, 3.5e12 (assumed to be that for hopping on the terrace, so these rates may be tenfold off or more)", "r²SCAN+rVV10": "4.8e7, 4.5e8, 5.8e9, 2.4e10"}}, "sites_and_saddles_in_PBEsol": {"terrace site": {"nearest_neighbours_A": "1 Ru at 2.35, 2 Ru at 2.36", "distance_beyond_the_edge's_row_A": -3.71, "height_over_the_edge's_row_A": 1.75, "most_displaced_atom_of_the_slab": "Ru, by 0.16 Å", "adatom's_Bader_charge_e": -0.05, "adatom's_Hirshfeld_moment_muB": 0.0, "change_in_the_work_function_eV": -0.27, "atoms_around_the_adatom_A": "Ru 0.00 0.00 0.00; Ru 0.00 1.99 -1.25; Ru 1.45 -0.50 -1.80; Ru -1.45 -0.50 -1.80; Ru 2.72 1.84 -1.34; Ru -2.72 1.84 -1.34; Ru 0.00 -2.73 -2.36; Ru 0.00 0.79 -3.67"}, "saddle on the terrace": {"nearest_neighbours_A": "1 Ru at 2.28, 1 Ru at 2.30, 1 Ru at 2.63", "distance_beyond_the_edge's_row_A": -3.19, "height_over_the_edge's_row_A": 1.74, "most_displaced_atom_of_the_slab": "Ru, by 0.25 Å", "adatom's_Bader_charge_e": -0.06, "adatom's_Hirshfeld_moment_muB": 0.0, "change_in_the_work_function_eV": -0.24, "adatom's_rough_share_of_the_motion_along_the_path": 0.91, "atoms_around_the_adatom_A": "Ru 0.00 0.00 0.00; Ru 1.03 1.52 -1.36; Ru -0.57 -1.10 -1.94; Ru -1.81 1.37 -1.34; Ru 2.23 -0.96 -1.91; Ru -0.43 3.55 -0.97; Ru -3.18 -0.94 -1.94; Ru 0.88 0.29 -3.75; Ru 3.61 1.34 -1.46; Ru 0.88 -3.22 -2.47; Ru -0.43 2.54 -3.26; Ru -1.79 0.27 -3.77"}, "site at the brink": {"energy_over_the_terrace_site_eV": 0.271, "nearest_neighbours_A": "2 Ru at 2.36, 1 Ru at 2.37", "distance_beyond_the_edge's_row_A": -1.41, "height_over_the_edge's_row_A": 1.73, "most_displaced_atom_of_the_slab": "Ru, by 0.15 Å", "adatom's_Bader_charge_e": -0.06, "adatom's_Hirshfeld_moment_muB": 0.0, "change_in_the_work_function_eV": -0.25, "atoms_around_the_adatom_A": "Ru 0.00 0.00 0.00; Ru -0.01 1.89 -1.40; Ru 1.45 -0.51 -1.79; Ru -1.46 -0.50 -1.79; Ru -2.68 1.77 -1.36; Ni 2.69 1.75 -1.40; Ru 0.00 -2.70 -2.32; Ru 0.00 0.77 -3.65"}, "saddle of the descent by a hop": {"energy_over_the_terrace_site_eV": 0.949, "nearest_neighbours_A": "2 Ru at 2.26", "distance_beyond_the_edge's_row_A": 0.79, "height_over_the_edge's_row_A": 1.47, "most_displaced_atom_of_the_slab": "Ru, by 0.19 Å", "adatom's_Bader_charge_e": -0.05, "adatom's_Hirshfeld_moment_muB": 0.0, "change_in_the_work_function_eV": -0.23, "adatom's_rough_share_of_the_motion_along_the_path": 0.95, "atoms_around_the_adatom_A": "Ru 0.00 0.00 0.00; Ru 1.53 -0.46 -1.60; Ru -1.53 -0.46 -1.60; Ru 0.00 -2.59 -2.03; Ru 0.00 0.91 -3.29; Ru -2.72 -2.66 -2.06; Ru 2.72 -2.66 -2.06; Ru -1.35 -1.42 -3.91; Ru 1.35 -1.42 -3.91"}, "saddle of the descent by exchange, whose barrier isn't given": {"energy_over_the_terrace_site_eV": 0.65, "nearest_neighbours_A": "1 Ni at 2.27, 2 Ru at 2.37", "distance_beyond_the_edge's_row_A": -0.79, "height_over_the_edge's_row_A": 1.24, "most_displaced_atom_of_the_slab": "Ni, by 1.09 Å, with its neighbours 1 Ru at 2.27, 2 Ru at 2.40 Å", "adatom's_Bader_charge_e": -0.07, "adatom's_Hirshfeld_moment_muB": 0.61, "cell's_moment_muB": 0.93, "change_in_the_work_function_eV": -0.12, "adatom's_rough_share_of_the_motion_along_the_path": 0.39, "atoms_around_the_adatom_A": "Ru 0.00 0.00 0.00; Ni 0.00 2.10 -0.87; Ru -1.42 -1.18 -1.48; Ru 1.42 -1.18 -1.48; Ru -2.69 1.06 -1.00; Ru 2.69 1.06 -1.00; Ru 0.00 0.11 -3.28; Ru -1.37 2.41 -2.82; Ru 1.37 2.41 -2.82; Ru 0.00 -3.44 -2.01"}, "site at the step's foot": {"energy_over_the_terrace_site_eV": -0.615, "nearest_neighbours_A": "1 Ru at 2.46, 1 Ru at 2.49, 1 Ru at 2.50, 1 Ru at 2.63, 1 Ru at 2.65", "distance_beyond_the_edge's_row_A": 2.37, "height_over_the_edge's_row_A": -0.1, "most_displaced_atom_of_the_slab": "Ru, by 0.11 Å", "adatom's_Bader_charge_e": -0.07, "adatom's_Hirshfeld_moment_muB": 0.0, "change_in_the_work_function_eV": -0.07, "atoms_around_the_adatom_A": "Ru 0.00 0.00 0.00; Ru 0.01 -1.04 -2.24; Ru -1.37 1.26 -1.65; Ru 1.40 1.26 -1.65; Ru -1.30 -2.25 -0.42; Ru 1.33 -2.25 -0.42; Ru -2.71 -0.99 -2.17; Ru 2.74 -0.99 -2.17; Ru 0.01 3.57 -1.21; Ru 0.01 0.99 -3.90"}, "saddle along the step's foot": {"energy_over_the_terrace_site_eV": 0.129, "nearest_neighbours_A": "1 Ni at 2.31, 1 Ru at 2.34, 2 Ru at 2.61", "distance_beyond_the_edge's_row_A": 2.1, "height_over_the_edge's_row_A": -0.02, "most_displaced_atom_of_the_slab": "Ni, by 0.23 Å", "adatom's_Bader_charge_e": -0.04, "adatom's_Hirshfeld_moment_muB": 0.0, "change_in_the_work_function_eV": -0.11, "adatom's_rough_share_of_the_motion_along_the_path": 0.9, "atoms_around_the_adatom_A": "Ru 0.00 0.00 0.00; Ni 0.00 -2.28 -0.40; Ru 0.00 1.56 -1.74; Ru 1.31 -0.72 -2.14; Ru -1.31 -0.72 -2.14; Ru 2.69 -2.05 -0.41; Ru -2.69 -2.05 -0.41; Ru 2.68 1.54 -1.73; Ru -2.69 1.54 -1.73; Ru 0.00 -3.02 -2.76"}}, "clean_surface": {"work_function_eV": {"PBEsol": 4.85, "r²SCAN+rVV10": 4.82, "RPBE": 4.55}, "largest_Hirshfeld_moment_of_an_atom_muB": {"PBEsol": 0.0, "r²SCAN+rVV10": 0.91, "RPBE": 0.0}}, "free_atom": {"moment_muB": {"PBEsol": 4.0, "r²SCAN+rVV10": 4.0, "RPBE": 4.0}}, "notes_on_the_results": {"doubts": ["The separate search in r²SCAN+rVV10 gave a lower barrier for hopping on the terrace. Its saddle isn't quite PBEsol's, so the difference may be a missed path's, and not the functional's.", "The separate search in r²SCAN+rVV10 gave a lower barrier for hopping along the step's foot. Its saddle isn't quite PBEsol's, so the difference may be a missed path's, and not the functional's.", "For the terrace site, saddle on the terrace, site at the brink, saddle of the descent by a hop, saddle of the descent by exchange, site at the step's foot and saddle along the step's foot, the program warned in r²SCAN+rVV10 that it couldn't confirm the electronic state as the lowest.", "The methods give the adatom unlike spins at its lowest site, with 0.0 μB in PBEsol, 1.8 μB in r²SCAN+rVV10 and 0.0 μB in RPBE.", "The clean slab is magnetic in r²SCAN+rVV10 (up to 0.91 μB on an atom), but not in PBEsol and RPBE. That magnetism may be an error of the functional, which its values then carry."]}, "run_times": ["r²SCAN+rVV10 relaxation of a bulk metal in the DFT code (2 atoms): 12 s on 8 vCPUs (AMD EPYC).", "r²SCAN+rVV10 relaxation of a clean slab (108 atoms): 329 s on one H100.", "PBEsol relaxation of a bulk metal in the DFT code (2 atoms): 8 s on 8 vCPUs (AMD EPYC).", "PBEsol relaxation of a clean slab, 2 runs (108 atoms): 22 to 32 s each on one H100.", "search for sites and paths on the learned potential PET-OMat-S v1.0.0 (109 atoms): 505 s on 8 vCPUs (AMD EPYC).", "PBEsol single points that steer the search in the DFT code, 14 runs (109 atoms): 18 to 35 s each on one H100.", "search for sites and paths on the learned potential PET-OMAD-S v1.0.0, corrected to the DFT points so far (109 atoms): 512 s on 8 vCPUs (AMD EPYC).", "search for sites and paths on the learned potential PET-OMAD-S v1.0.0, corrected to the DFT points so far, 14 runs (109 atoms): 284 to 1,185 s each on 16 vCPUs (AMD EPYC, Intel Xeon).", "PBEsol points that settle a minimum, and its search for lower states, in the DFT code, 5 runs (109 atoms): 39 to 68 s each on one H100.", "PBEsol points that settle a saddle, and its search for lower states, in the DFT code, 10 runs (109 atoms): 49 to 162 s each on one H100.", "PBEsol single point of a clean slab, with the search for lower states, in the DFT code (108 atoms): 29 s on one H100.", "PBEsol states of a free atom in the DFT code (1 atoms): 14 s on 8 vCPUs (AMD EPYC).", "PBEsol single points for the adatom's vibrations in the DFT code, 6 runs (109 atoms): 25 to 29 s each on one H100.", "r²SCAN+rVV10 single point of a clean slab, with the search for lower states, in the DFT code (108 atoms): 272 s on one H100.", "r²SCAN+rVV10 states of a free atom in the DFT code (1 atoms): 43 s on 8 vCPUs (AMD EPYC).", "r²SCAN+rVV10 points that settle a minimum, and its search for lower states, in the DFT code, 7 runs (109 atoms): 251 to 391 s each on one H100.", "r²SCAN+rVV10 points that settle a saddle, and its search for lower states, in the DFT code, 13 runs (109 atoms): 174 to 729 s each on one H100.", "r²SCAN+rVV10 single points that steer the search in the DFT code, 10 runs (109 atoms): 77 to 165 s each on one H100.", "RPBE relaxation of a bulk metal in the DFT code (2 atoms): 8 s on 8 vCPUs (AMD EPYC).", "RPBE relaxation of a clean slab, 2 runs (108 atoms): 15 to 34 s each on one H100.", "RPBE single point of a clean slab, with the search for lower states, in the DFT code (108 atoms): 39 s on one H100.", "RPBE states of a free atom in the DFT code (1 atoms): 16 s on 8 vCPUs (AMD EPYC).", "RPBE points that settle a minimum, and its search for lower states, in the DFT code, 4 runs (109 atoms): 39 to 89 s each on one H100.", "RPBE points that settle a saddle, and its search for lower states, in the DFT code, 10 runs (109 atoms): 51 to 178 s each on one H100."]}